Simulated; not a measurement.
{"formula": "BaCu3As2", "space_group": "C2/m", "property": "electric field gradients and quadrupole couplings", "method": {"name": "r²SCAN", "program": "dft", "known_error": "In our tests on 74 crystals, 83 quadrupole couplings of various elements lay typically 10% from the measured ones, and within 25% four times in five, though small ones can be far off."}, "notes": ["The gradients are for atoms at rest. Vzz is the tensor's principal value of largest size. A coupling is the size of eQVzz/h, for the isotope's tabulated quadrupole moment Q (Stone, IAEA, INDC(NDS)-0833, 2021). A site's number counts its element's sites in the structure's order."], "caution": "Some of these results are doubtful; see the notes after them.", "values": {"sites": {"Ba": {"Vzz_1e21_V_per_m2": -4.76, "asymmetry": 0.3, "isotope": "137Ba", "quadrupole_coupling_size_MHz": 27.1, "highest_NQR_line_MHz": 13.8}, "Cu1": {"Vzz_1e21_V_per_m2": 2.36, "asymmetry": 0.57, "Vzz_axis": "towards a neighbouring Cu", "isotope": "63Cu", "quadrupole_coupling_size_MHz": 12.6, "highest_NQR_line_MHz": 6.6}, "Cu2": {"Vzz_1e21_V_per_m2": -2.27, "asymmetry": 0.17, "Vzz_axis": "along a", "isotope": "63Cu", "quadrupole_coupling_size_MHz": 12.1, "highest_NQR_line_MHz": 6.06}, "Cu3": {"Vzz_1e21_V_per_m2": -2.56, "asymmetry": 0.57, "Vzz_axis": "along its bonds to As and Cu", "isotope": "63Cu", "quadrupole_coupling_size_MHz": 13.6, "highest_NQR_line_MHz": 7.16}, "As1": {"Vzz_1e21_V_per_m2": 6.57, "asymmetry": 0.74, "isotope": "75As", "quadrupole_coupling_size_MHz": 49.4, "highest_NQR_line_MHz": 26.9}, "As2": {"Vzz_1e21_V_per_m2": 6.26, "asymmetry": 0.0, "isotope": "75As", "quadrupole_coupling_size_MHz": 47.1, "highest_NQR_line_MHz": 23.5}}}, "structure": {"cell": {"a": 15.667, "b": 4.076, "c": 7.927, "beta": 113.1}, "sites": [["Ba", "4i", 0.1379, 0, 0.0534], ["Cu", "4i", 0.0536, 0, 0.4087], ["Cu", "4i", 0.3083, 0, 0.5434], ["Cu", "4i", 0.4103, 0, 0.3752], ["As", "4i", 0.1962, 0, 0.6824], ["As", "4i", 0.4761, 0, 0.7617]], "relaxed_in": "r²SCAN", "starting_structure": "a calculated one from the Alexandria database"}, "ground_state": {"method": "r²SCAN", "program": "dft", "energy_above_hull_meV_per_atom": 6, "magnetic_order": "none"}, "notes_on_the_results": {"notes": ["By Löwdin's projections, Cu1's d orbitals hold 9.74 electrons, and dxy + dx²−y² − (dxz + dyz)/2 − dz² is −0.08, with z along the axis of Vzz; Cu2's d orbitals hold 9.76 electrons, and dxy + dx²−y² − (dxz + dyz)/2 − dz² is +0.04, with z along the axis of Vzz; Cu3's d orbitals hold 9.75 electrons, and dxy + dx²−y² − (dxz + dyz)/2 − dz² is +0.02, with z along the axis of Vzz. These counts move charge from anions to cations, so they compare only between sites with like neighbours, and to about 0.03 electron. A positive imbalance makes Vzz more positive, but uneven p orbitals, which aren't counted, often outweigh it.", "At Ba, As1 and As2, a coarser mesh of k-points may change the gradient by up to a quarter, or by 0.04 × 10²¹ V/m² where it is small."]}, "run_times": {"this_property": ["r²SCAN single point with electric field gradients, 2 runs (12 atoms): 18 s (432 k-points) and 35 s (864 k-points) on 16 vCPUs (AMD EPYC).", "r²SCAN single point (12 atoms, 432 k-points): 24 s on 16 vCPUs (AMD EPYC).", "Together these used 21 vCPU-minutes."]}}